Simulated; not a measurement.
{"formula": "Sr3Pd3Sb", "space_group": "Cmcm", "property": "electric field gradients and quadrupole couplings", "method": {"name": "r²SCAN", "program": "our DFT code", "known_error": "In our tests on 74 crystals, 83 quadrupole couplings of various elements lay typically 10% from the measured ones, and within 25% four times in five, though small ones can be far off."}, "notes": ["The gradients are for atoms at rest. Vzz is the tensor's principal value of largest size. A coupling is the size of eQVzz/h, for the isotope's tabulated quadrupole moment Q (Stone, IAEA, INDC(NDS)-0833, 2021). A site's number counts its element's sites in the structure's order.", "Spin–orbit coupling is left out, which can move the gradients at and beside Sb. In our tests it moved some heavy elements' by next to nothing, and Bi's in Bi₂Se₃ by over half."], "caution": "Some of these results are doubtful; see the notes after them.", "structure": {"cell": {"a": 4.545, "b": 10.998, "c": 14.627}, "sites": [["Sr", "4c", 0, 0.0063, 0.25], ["Sr", "8f", 0, 0.2883, 0.102], ["Pd", "4c", 0, 0.706, 0.25], ["Pd", "8f", 0, 0.4239, 0.5904], ["Sb", "4a", 0, 0, 0]], "relaxed_in": "r²SCAN", "starting_structure": "a calculated one from the Alexandria database"}, "values": {"sites": {"Sr1": {"Vzz_1e21_V_per_m2": 2.1, "asymmetry": 0.05, "isotope": "87Sr", "quadrupole_coupling_size_MHz": 15.5, "highest_NQR_line_MHz": 2.58}, "Sr2": {"Vzz_1e21_V_per_m2": 5.37, "asymmetry": 0.49, "isotope": "87Sr", "quadrupole_coupling_size_MHz": 39.6, "highest_NQR_line_MHz": 6.47}, "Pd1": {"Vzz_1e21_V_per_m2": -10.2, "asymmetry": 0.57, "isotope": "105Pd", "quadrupole_coupling_size_MHz": 163, "highest_NQR_line_MHz": 46.2}, "Pd2": {"Vzz_1e21_V_per_m2": 11.4, "asymmetry": 0.09, "isotope": "105Pd", "quadrupole_coupling_size_MHz": 182, "highest_NQR_line_MHz": 54.4}, "Sb": {"Vzz_1e21_V_per_m2": -14.7, "asymmetry": 0.09, "Vzz_axis": "at 87° to its shortest bond (to Pd)", "isotope": "121Sb", "quadrupole_coupling_size_MHz": 193, "highest_NQR_line_MHz": 57.7}}}, "ground_state": {"method": "r²SCAN", "program": "our DFT code", "energy_above_hull_meV_per_atom": 121, "magnetic_order": "none"}, "notes_on_the_results": {"notes": ["Among the atoms of Sb, Vzz lies along 2 different directions.", "By Löwdin's projections, Sb's p orbital along the axis of Vzz holds 1.34 electrons, and the two across it 1.15 each on average. These counts move charge from anions to cations, so they compare only between sites with like neighbours, and to about 0.03 electron. In our tests an imbalance of under 0.2 electron followed the gradient poorly.", "The gradient at Pd1 and Pd2 is what is left of large parts that cancel. In our repeats of gradients over 0.3 × 10²¹ V/m² that passed our other checks, our DFT code's and VASP's sizes differed by over a quarter at 3 of 36 sites of Pd and 12 of 55 of Pt.", "At Sr1, Sr2, Pd1 and Pd2, a coarser mesh of k-points may change the gradient by up to a quarter, or by 0.04 × 10²¹ V/m² where it is small."]}, "run_times": {"this_property": ["Our DFT code, r²SCAN single point with electric field gradients, 2 runs (14 atoms): 25 s (288 k-points) and 38 s (480 k-points) on 16 vCPUs (Intel Xeon).", "Our DFT code, r²SCAN single point (14 atoms, 288 k-points): 12 s on 16 vCPUs (AMD EPYC).", "Together these used 20 vCPU-minutes."]}}